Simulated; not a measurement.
{"formula": "LaBi5O9", "space_group": "Cm", "property": "orbital make-up of the electronic states", "method": {"name": "r²SCAN+rVV10, with Löwdin's projections of the states", "program": "our DFT code", "known_error": "In our tests on 61 crystals, our DFT code and VASP agreed within 0.05 eV on a centre and 1 point on a share nine times in ten, but another choice of orbitals often changes a share by 10 to 60% of itself, and typically moves a centre by 0.1 eV, or by 0.3 for an early metal's d and 0.7 for a metal's p."}, "notes": ["Our DFT code projects the states on free atoms' orbitals, made orthogonal by Löwdin's method, and our own script averages over energy, so counts and shares are approximate.", "A shell's centre is the mean energy of the middle 80% of its filled states, over all its element's atoms, and its marks are the means around their 10% and 90% points. Its count includes its share of the bonds, so a formally empty shell has one too.", "What a shell has below the lowest energy that is counted, as in the 2s bands of N, O and F, is left out, so its count can be short.", "Energies are from the valence-band top, and states are counted down to −12 eV, or −17 for Bi 6s. A shell may have gaps between its marks, so its centre is a mean and needn't be a level. Weight in a distant band can pull a mark far out, and the centre too.", "The shares of the highest filled and the lowest empty state are means over any states that are degenerate with them. Those within 0.3 eV can differ, since a flatter band nearby can outweigh that state.", "The rest of the states lies in shells that aren't named, such as most elements' outer s, or in no orbital, as between the atoms. Most metals' empty p shells aren't projected on, so their neighbours' counts and shares take in part of that weight.", "The d shell of La is wide enough to take in part of the neighbours' states, so its weight in the filled states can be too high.", "The f shell of La is empty in the free atom, so its count is mixed in from other states, and its weight in the filled states depends much on the projection.", "These states are calculated without spin–orbit coupling, which would split Bi 6p.", "The remaining notes are on the crystal's structure and ground state.", "The gap in r²SCAN+rVV10 is typically 20 to 30% too narrow, by our tests."], "structure": {"cell": {"a": 18.381, "b": 3.945, "c": 6.868, "beta": 98.83}, "sites": [["La", "2a", 0, 0, 0], ["Bi", "2a", 0.1603, 0, 0.4191], ["Bi", "2a", 0.3268, 0, 0.0875], ["Bi", "2a", 0.494, 0, 0.5027], ["Bi", "2a", 0.6639, 0, 0.8799], ["Bi", "2a", 0.8231, 0, 0.6035], ["O", "2a", 0.0418, 0, 0.3732], ["O", "2a", 0.133, 0, 0.0575], ["O", "2a", 0.2248, 0, 0.7384], ["O", "2a", 0.3374, 0, 0.4284], ["O", "2a", 0.4417, 0, 0.1295], ["O", "2a", 0.5451, 0, 0.8274], ["O", "2a", 0.6304, 0, 0.541], ["O", "2a", 0.8439, 0, 0.9406], ["O", "2a", 0.9374, 0, 0.6509]], "relaxed_in": "r²SCAN+rVV10", "starting_structure": "a calculated one from the Alexandria database"}, "values": {"filled_shells": {"La 5d": {"electrons_per_atom": 1.1, "centre_eV": -3.2, "lower_mark_eV": -5.5, "upper_mark_eV": -1.2}, "La 4f": {"electrons_per_atom": 0.2, "centre_eV": -2.07, "lower_mark_eV": -4.4, "upper_mark_eV": -0.7}, "Bi 6s": {"electrons_per_atom": 1.7, "centre_eV": -8.71, "lower_mark_eV": -10.5, "upper_mark_eV": -1.2}, "Bi 6p": {"electrons_per_atom": 1.4, "centre_eV": -3.96, "lower_mark_eV": -5.4, "upper_mark_eV": -1.9}, "O 2p": {"electrons_per_atom": 4.9, "centre_eV": -2.73, "lower_mark_eV": -5.6, "upper_mark_eV": -0.9}}, "shares_within_0.3_eV_of_the_valence_band_top_percent": {"O 2p": 78, "Bi 6s": 14, "Bi 6p": 4, "La 5d": 1, "the rest": 2}, "shares_within_0.3_eV_of_the_conduction_band_bottom_percent": {"Bi 6p": 55, "O 2p": 26, "Bi 6s": 2, "La 5d": 1, "the rest": 16}, "shares_of_the_highest_filled_state_percent": {"O 2p": 79, "Bi 6s": 14, "Bi 6p": 3, "the rest": 2}, "shares_of_the_lowest_empty_state_percent": {"Bi 6p": 55, "O 2p": 27, "Bi 6s": 1, "La 5d": 1, "the rest": 16}}, "ground_state": {"method": "r²SCAN+rVV10", "program": "our DFT code", "energy_above_hull_meV_per_atom": 76, "magnetic_order": "none"}, "run_times": {"this_property": ["Our DFT code, r²SCAN+rVV10 single point with density of states (15 atoms, 196 k-points, 1,800-point k-mesh for the density of states): 1.9 min on 16 vCPUs (AMD EPYC)."]}}